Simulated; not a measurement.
{"formula": "DyNiBi", "space_group": "F-43m", "property": "dielectric response", "method": {"name": "r²SCAN perturbation theory, at 0 K", "program": "our DFT code", "known_error": "In our tests of r²SCAN on salts of Pb or Bi, without spin–orbit coupling, the static permittivity was typically 17% from the measured one and up to 68% (12 crystals), and the electronic permittivity was typically 26% too low where it was over 10 (6 crystals), but no tested crystal had 4f in the core."}, "notes": ["The indices and the reflectance, at normal incidence, hold well below the gap and above the vibrations, and the polarisability is by Clausius and Mossotti's relation.", "The listed frequencies are harmonic, at Γ and transverse, with each degenerate set given once. Stability away from Γ wasn't calculated.", "The static permittivity is for a cell that keeps its shape, so it leaves out any part from a piezoelectric strain.", "The remaining notes are on the crystal's structure and ground state.", "Dy is calculated as trivalent, with its 4f electrons held in the core, so their moment and levels are left out. Its PAW file is pslibrary's, regenerated with an added f projector that was set by agreement with VASP.", "Without spin–orbit coupling, the gap in r²SCAN of a compound of Pb, Bi or Po can be far wider than the real one, as it is in PbTe and Bi₂Te₃.", "The ground state's values with spin–orbit coupling are our DFT code's without it, plus the changes that VASP finds in r²SCAN, since our DFT code can't add it with our PAW files that hold 4f electrons in the core."], "caution": "Some of these results are doubtful; see the notes after them.", "values": {"static_permittivity": 22.6, "electronic_permittivity": 19.8, "ionic_permittivity": 2.85, "refractive_index": 4.45, "principal_refractive_indices": [4.449, 4.449, 4.449], "birefringence": 0.0, "reflectance_below_the_gap": 0.401, "electronic_polarisability_Å3_per_formula_unit": 13.7, "static_permittivity_tensor": [[22.6, 0, 0], [0, 22.6, 0], [0, 0, 22.6]], "electronic_permittivity_tensor": [[19.8, 0, 0], [0, 19.8, 0], [0, 0, 19.8]], "born_charges_e": [{"site": "Dy", "mean": 2.06}, {"site": "Ni", "mean": -2.14}, {"site": "Bi", "mean": 0.08}], "infrared_active_frequencies_cm-1": [135, 166], "permittivity_that_each_adds": [0.16, 2.69], "other_optical_frequencies_cm-1": [], "highest_polar_longitudinal_frequency_cm-1": 177}, "structure": {"cell": {"a": 6.428}, "sites": [["Dy", "4a", 0, 0, 0], ["Ni", "4c", 0.25, 0.25, 0.25], ["Bi", "4b", 0.5, 0.5, 0.5]], "relaxed_in": "r²SCAN", "starting_structure": "a calculated one from the Materials Project"}, "ground_state": {"method": "r²SCAN", "program": "our DFT code", "energy_above_hull_meV_per_atom": 0, "magnetic_order_without_4f_moments": "none"}, "notes_on_the_results": {"notes": ["The k-mesh may be coarse for the vibrations. It wasn't refined further, since a small error in their forces would change the static permittivity by under 4%.", "The least direct gap is only 0.87 eV in r²SCAN, whose gaps are usually too narrow, and spin–orbit coupling is left out, so the electronic permittivity and the figures that follow from it may be far off.", "Of the 2.85 that the ions add to the mean permittivity, 2.69 comes from the vibration at 166 cm⁻¹ (kinetic energy 84% Ni and 14% Dy). The lowest vibration that adds 0.1 or more is at 135 cm⁻¹ (49% Bi and 48% Dy), and adds 0.16. The polar vibrations' mean frequency, weighted by what each adds and taken over inverse squares, is 163 cm⁻¹.", "The lowest optical vibration's kinetic energy is 49% Bi and 48% Dy, and the highest one's 84% Ni and 14% Dy.", "The remaining notes are on the crystal's structure and ground state.", "The ground state's band edges weren't searched for again with spin–orbit coupling, so its gap with that may be too wide."]}, "run_times": {"this_property": ["Our DFT code, r²SCAN DFPT Γ-point phonons, permittivity and Born charges with their ground state (3 atoms, 7×7×7 k-mesh, 10×10×10 non-uniform k-mesh for the field's response in a reduced basis): 2.0 min on 4 vCPUs (AMD EPYC)."]}}